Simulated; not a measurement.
{"formula": "Tl2SnTe5", "space_group": "I4/mcm", "property": "Mössbauer parameters", "of": {"nucleus": "119Sn"}, "method": {"name": "r²SCAN+rVV10", "program": "dft", "known_error": "These runs use's own PAW data, which differ from the ground state's."}, "notes": ["The parameters are for atoms at rest. Velocities are for the γ ray of 23.87 keV. The splitting has the sign of eQVzz, for the excited level's tabulated quadrupole moment Q of −132 mb (Stone, IAEA, INDC(NDS)-0833, 2021).", "The isomer shift is against CaSnO₃ or SnO₂, from the density at the nucleus by a straight line that is fitted to the measured shifts of 27 sites. How well it ranks similar crystals hasn't been tested.", "Spin–orbit coupling is left out, which can move the gradients at and beside Tl, Sn and Te. In our tests it moved some heavy elements' by next to nothing, and Bi's in Bi₂Se₃ by over half."], "caution": "The crystal's structure or ground state is in some doubt; see the notes after the results.", "values": {"sites": {"Sn": {"isomer_shift_mm_per_s": 1.95, "quadrupole_splitting_mm_per_s": 0.27, "Vzz_1e21_V_per_m2": -3.31, "asymmetry": 0, "Vzz_axis": "along c"}}}, "structure": {"cell": {"a": 8.376, "c": 15.229}, "sites": [["Tl", "4a", 0, 0, 0.25], ["Tl", "4c", 0, 0, 0], ["Sn", "4b", 0, 0.5, 0.25], ["Te", "4d", 0, 0.5, 0], ["Te", "16l", 0.185, 0.685, 0.1354]], "relaxed_in": "r²SCAN+rVV10", "starting_structure": "a calculated one from the Materials Project"}, "ground_state": {"method": "r²SCAN+rVV10", "program": "dft", "energy_above_hull_meV_per_atom": 0, "magnetic_order": "none"}, "notes_on_the_results": {"notes": ["By Löwdin's projections in the DFT code, Sn's valence shell holds 1.42 s and 2.24 p electrons, of which the p orbital along the axis of Vzz holds 0.76 electrons, and the two across it 0.74 each on average. These counts move charge from anions to cations, so they compare only between sites with like neighbours, and to about 0.03 electron. In our tests an imbalance of under 0.2 electron followed the gradient poorly. In a few test crystals an s electron was worth about +3.6 mm/s of shift, and a p electron −0.4.", "The remaining notes are on the crystal's structure and ground state.", "The ground state's bands, in r²SCAN+rVV10, touch or overlap only slightly, and that functional can close a real gap."]}, "run_times": {"this_property": ["r²SCAN+rVV10 single point with electric field gradients (16 atoms, 432 k-points): 3.2 min on 4 vCPUs (Intel Xeon).", "r²SCAN+rVV10 single point with electric field gradients on a coarser k-mesh as a check (16 atoms, 200 k-points): 2.1 min on 4 vCPUs (Intel Xeon).", "r²SCAN+rVV10 single point (16 atoms, 75 k-points): 25 s on 4 vCPUs (AMD EPYC).", "Together these used 23 vCPU-minutes."]}}